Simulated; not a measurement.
{"formula": "Ni4Ge3Si", "space_group": "P2_1/m", "property": "lattice thermal conductivity", "of": {"temperature_K": 600}, "method": {"name": "the phonons' Boltzmann equation with three-phonon, four-phonon and isotope scattering but none by electrons, and wave-like tunnelling between branches, on forces from r²SCAN", "program": "The DFT code, phono3py 4.13 and FourPhonon 1.3, with our own scripts for the force constants", "known_error": "In our test on six metals, against the lattice's part in published calculations that have the electrons' scattering, three came within 15% and three were about 2 to 4 times too high, and four carbides and nitrides that we checked for their high values were 4 to 9 times too high."}, "notes": ["The conductivity is the ordered model's. Scattering by disorder is left out, so the disordered alloy's may be several times lower, above all where it mixes unlike masses.", "The conductivity is a mean over directions, for the perfect lattice as it is at 0 K, whether or not that survives to this temperature.", "The force constants were fitted to the forces in 86 randomly displaced supercells, without the long-range forces of Born charges, which need a gap.", "In r²SCAN the crystal has no gap, or one of under 0.1 eV. Heat that electrons carry, which is most of a good metal's, is left out, and so is their scattering of phonons. In our test, InAs, InSb and black phosphorus, whose calculated gaps are under 0.1 eV, came within 13% of their measured conductivities. Cu, TiC and θ-TaN came within 15% of the lattice's part in published calculations that have that scattering, but W was 4 times as high. Al was about 2 to 3.5 times as high as published even without it. TiN, HfN, TaC and NbC, which were checked for their high values, were 4 to 9 times as high as published lattice parts.", "The strongest bonds set the cubic forces' share, which says little of a loosely held atom.", "The carriers' medians are weighted by the heat that each mode carries, and that of the free path needn't be the product of the other two. These medians follow whichever modes still carry the heat, so more scattering can raise them.", "Branches are counted from the lowest at each wavevector.", "The phonons' mesh has 585 wavevectors, and a listed mode's share of the heat is that of all its equivalent wavevectors together. The modes nearest Γ also stand for the longer waves that the mesh misses, so their shares, and those of the lowest frequencies, depend on the mesh.", "Tunnelling between branches is in the conductivity, and is left out of the shares of the heat and of the medians. Tunnelling isn't calculated again for any figure in grains, with one isotope or without four-phonon scattering.", "The grains' walls are taken to scatter every phonon.", "The heat capacity and the diffusivity too are the vibrations' alone.", "The supercells' electrons are smeared by 0.2 eV, which weakens any anomaly that comes from the Fermi surface.", "Wavevectors q are in the reciprocal axes of the conventional cell."], "values": {"conductivity_W_per_m_K": 3.1, "conductivity_by_axis_W_per_m_K": {"a": 3.6, "b": 3.0, "c": 2.9}, "isotopically_pure_conductivity_W_per_m_K": 3.2, "conductivity_in_100_nm_grains_W_per_m_K": 2.6, "lattice_thermal_diffusivity_mm2_per_s": 1.0, "isochoric_heat_capacity_MJ_per_m3_K": 3.13, "heat_carriers": {"median_free_path_nm": 12, "median_speed_km_per_s": 3.0, "median_lifetime_ps": 3.7, "percent_of_heat_capacity_that_carries_half_the_heat": 0.9}, "frequency_below_which_heat_is_carried_cm-1": {"50%": 69, "90%": 145}, "percent_of_heat_by_frequency_cm-1": {"0 to 20": 2, "20 to 40": 25, "40 to 60": 17, "60 to 80": 16, "80 to 100": 16, "100 to 120": 8, "120 to 140": 5, "140 to 160": 3, "160 to 180": 3, "over 180": 5}, "percent_of_heat_by_branch": {"1": 23, "2": 16, "3": 23, "4": 8, "5": 8, "6": 4, "7 to 48": 19}, "modes_that_carry_the_most_heat": [{"branch": 3, "at": "q = (0, 0, 1/5)", "equivalent_wavevectors": 2, "frequency_cm-1": 30, "speed_km_per_s": 5.1, "lifetime_ps": 34, "percent_of_heat": 3.3}, {"branch": 3, "at": "q = (1/9, 0, 0)", "equivalent_wavevectors": 2, "frequency_cm-1": 39, "speed_km_per_s": 5.5, "lifetime_ps": 22, "percent_of_heat": 3.3}, {"branch": 3, "at": "q = (0, 1/13, 0)", "equivalent_wavevectors": 2, "frequency_cm-1": 38, "speed_km_per_s": 5.0, "lifetime_ps": 24, "percent_of_heat": 3.2}, {"branch": 3, "at": "q = (0, 1/13, 1/5)", "equivalent_wavevectors": 4, "frequency_cm-1": 52, "speed_km_per_s": 5.3, "lifetime_ps": 10, "percent_of_heat": 2.4}, {"branch": 1, "at": "q = (0, 1/13, 1/5)", "equivalent_wavevectors": 4, "frequency_cm-1": 23, "speed_km_per_s": 2.5, "lifetime_ps": 32, "percent_of_heat": 1.6}, {"branch": 1, "at": "q = (0, 0, 1/5)", "equivalent_wavevectors": 2, "frequency_cm-1": 19, "speed_km_per_s": 3.2, "lifetime_ps": 40, "percent_of_heat": 1.6}, {"branch": 1, "at": "q = (0, 1/13, 0)", "equivalent_wavevectors": 2, "frequency_cm-1": 24, "speed_km_per_s": 3.2, "lifetime_ps": 24, "percent_of_heat": 1.3}, {"branch": 3, "at": "q = (1/9, 1/13, 0)", "equivalent_wavevectors": 4, "frequency_cm-1": 63, "speed_km_per_s": 5.9, "lifetime_ps": 4.3, "percent_of_heat": 1.2}], "heat_capacity_weighted_anharmonic_linewidth_percent_of_frequency": 3.0, "cubic_forces_at_classical_thermal_displacements_percent_of_harmonic": 28, "four_phonon_percent_of_heat_carrying_phonons_scattering": 8, "tunnelling_percent_of_conductivity": 13}, "structure": {"cell": {"a": 5.28, "b": 3.406, "c": 11.514, "beta": 90.03}, "sites": [["Ni", "2e", 0.001, 0.25, 0.0984], ["Ni", "2e", 0.482, 0.25, 0.1567], ["Ni", "2e", 0.502, 0.25, 0.6577], ["Ni", "2e", 0.9933, 0.25, 0.5986], ["Ge", "2e", 0.3103, 0.25, 0.4579], ["Ge", "2e", 0.3122, 0.25, 0.9554], ["Ge", "2e", 0.8114, 0.25, 0.2903], ["Si", "2e", 0.8144, 0.25, 0.7921]], "relaxed_in": "r²SCAN", "starting_structure": "an ordered model of a disordered alloy, made by putting other elements into a structure from the Materials Project or the Crystallography Open Database and relaxing it with the learned potential PET-OMat"}, "ground_state": {"method": "r²SCAN", "program": "dft", "energy_above_hull_meV_per_atom": 21, "magnetic_order": "none"}, "notes_on_the_results": {"notes": ["The conductivity would be 8% higher without four-phonon scattering, and unchanged in the relaxation-time approximation.", "Our own correction for the longest sound waves, which phono3py's mesh samples poorly, gives 11% of the conductivity.", "A separate calculation of its harmonic spectrum, by frozen waves, found no imaginary mode at its own wavevectors."]}, "run_times": {"this_property": ["Drawing of randomly displaced supercells: 1 s on 4 vCPUs (Intel Xeon).", "r²SCAN single point, 90 runs: from 27 s (48 atoms, 24 k-points) to 1.9 min (80 atoms, 36 k-points) on 16 vCPUs (AMD EPYC), summing to 87 min.", "phono3py and FourPhonon, phonon Boltzmann transport with three-phonon scattering and randomly sampled four-phonon processes, after a fit of force constants to given forces (16 atoms, 585 three-phonon q-points): 11 min on 16 vCPUs (Intel Xeon).", "Together these used 26 vCPU-hours."]}}